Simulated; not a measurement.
{"formula": "Pu2Cl8F", "space_group": "P-1", "property": "effective masses", "method": {"name": "r²SCAN+rVV10 without spin–orbit coupling or phonons, as the bare bands' conductivity masses, averaged over each edge's carriers at 300 K", "program": "The DFT code and BoltzTraP2 26.3.1"}, "notes": ["A carrier's mass is the harmonic mean over directions.", "The distance to the next band is the least at one k-point, among the states within 0.1 eV of the edge.", "The moments are held in their order, which a real crystal may have lost at 300 K. Another order, even of nearly the same energy, can halve or double a heavy mass.", "Values are capped at 50 mₑ. A heavier mass is only rough, and the interpolation's noise can make it far too light.", "In reality an actinide's 5f bands are much changed by spin–orbit coupling and by correlation, which are left out, so the figures for any edge that is made of them are only a rough guide.", "The remaining notes are on the crystal's structure and ground state.", "A partly filled 5f shell has several states in r²SCAN, and a calculation can end in one that is up to 0.1 eV per atom above the lowest, with another gap and another ranking of the magnetic orders. An order of the 5f electrons can distort a crystal far more here than it really does: in our tests it strained a cubic one by 3.5%.", "r²SCAN puts the filled 5f levels of plutonium too high and the empty ones too low, so the real gap may be much wider than r²SCAN's, as it was by 1.5 to 2 eV in our tests of three dioxides.", "r²SCAN+rVV10 can choose the wrong magnetic order, or give one to a crystal that really has none."], "caution": "Some of these results are doubtful; see the notes after them.", "structure": {"cell": {"a": 6.085, "b": 6.677, "c": 7.17, "alpha": 74.36, "beta": 79.86, "gamma": 83.22}, "sites": [["Pu", "2i", 0.0019, 0.2017, 0.2092], ["Cl", "2i", 0.1451, 0.1647, 0.5551], ["Cl", "2i", 0.1821, 0.5651, 0.1164], ["Cl", "2i", 0.3394, 0.6215, 0.6418], ["Cl", "2i", 0.4242, 0.022, 0.1766], ["F", "1a", 0, 0, 0]], "relaxed_in": "r²SCAN+rVV10", "starting_structure": "a calculated one from the Alexandria database"}, "values": {"electron_mass_mₑ": 14, "electron_masses_by_direction_mₑ": {"at 15° from [1−1−1]": 8.9, "at 6° from [1−11]": 10, "at 18° from [110]": "over 50"}, "electron_density_of_states_mass_mₑ": 9.3, "effective_density_of_conduction_states_at_300_K_per_cm3": 7.1e+20, "distance_to_the_next_conduction_band_of_its_spin_eV": 0.1, "hole_mass_mₑ": 9.8, "hole_masses_by_direction_mₑ": {"at 22° from the normal to the ab plane": 6.5, "at 6° from [1−10]": 10, "at 8° from [111]": 19}, "hole_density_of_states_mass_mₑ": 11, "effective_density_of_valence_states_at_300_K_per_cm3": 8.8e+20, "distance_to_the_next_valence_band_of_its_spin_eV": 0.0}, "ground_state": {"method": "r²SCAN+rVV10", "program": "dft", "energy_above_hull_meV_per_atom": 103, "magnetic_order": "antiferromagnetic"}, "notes_on_the_results": {"notes": ["Electrons: 8.94 mₑ at 15° from [1−1−1], 10.3 at 6° from [1−11] and 490 at 18° from [110], with a harmonic mean of 14.2. Their density-of-states mass, with all bands and valleys, is 9.29 mₑ. At the edge's own wavevector, the next band of its spin lies 0.24 eV higher. Among the states within 0.1 eV of the edge, that vertical distance falls to about 0.10 eV.", "The gap of these bands, 0.86 eV, is well under HSE06's, 1.89, so their edges may be other states than the real ones, or have other shapes.", "The magnetic cell is twice as large as the crystal's primitive cell. That folds the bands, so the next band can be the same one, brought from another wavevector.", "The remaining notes are on the crystal's structure and ground state.", "The crystal's relaxation began in space group C2/m with 11 atoms in the primitive cell, and didn't keep that symmetry.", "The ground state's moments on plutonium are the spins alone, without the orbital moments that spin–orbit coupling brings. The real moments on plutonium, and their order, may be quite different, or they may vanish.", "Against the structure on which the magnetic orders were first compared, the lowest one's relaxation strains the crystal by up to 4.6% and shifts atoms by up to 0.65 Å."], "on_the_method": {"known_error": "We have no test on magnets or on bands as narrow as its electrons' and holes', whose masses depend strongly on the functional, and whose real carriers often hop as small polarons."}}, "run_times": {"this_property": ["r²SCAN+rVV10 single point with band energies, 6 runs (22 atoms, 72 k-points, spin-polarised): from 6.2 min (bands at 52 k-points) to 24 min (bands at 302 k-points) on 16 vCPUs, summing to 83 min.", "BoltzTraP2, band interpolation and Boltzmann transport (22 atoms, 28 bands, 589 irreducible k-points): 16 s on 4 vCPUs (AMD EPYC).", "Together these used 22 vCPU-hours."]}}